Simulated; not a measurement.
{"formula": "Ge", "space_group": "P6_3/mmc", "property": "dielectric response", "method": {"name": "r²SCAN perturbation theory, at 0 K", "program": "dft", "known_error": "In our tests against measurements, in r²SCAN, electronic permittivities were typically 5% off (81 crystals)."}, "caution": "Some of these results are doubtful; see the notes after them.", "structure": {"cell": {"a": 4.004, "c": 13.144}, "sites": [["Ge", "4e", 0, 0, 0.0932], ["Ge", "4f", "1/3", "2/3", 0.1559]], "relaxed_in": "r²SCAN", "starting_structure": "a calculated one from the Materials Project"}, "values": {"static_permittivity": null, "electronic_permittivity": null, "ionic_permittivity": null, "refractive_index": null, "principal_refractive_indices": null, "birefringence": null, "reflectance_below_the_gap": null, "electronic_polarisability_Å3_per_formula_unit": null, "static_permittivity_tensor": null, "electronic_permittivity_tensor": null, "born_charges_e": null, "infrared_active_frequencies_cm-1": null, "permittivity_that_each_adds": null, "other_optical_frequencies_cm-1": null, "highest_polar_longitudinal_frequency_cm-1": null}, "measured": ["The measured highest Raman-active phonon that isn't an LO mode is 299 cm⁻¹, by Raman spectroscopy (Kiefer et al., Journal of Materials Chemistry, 2010).", "A measured frequency includes anharmonicity, which a harmonic one leaves out, and a mode that the measurement doesn't see can lie higher."], "ground_state": {"method": "r²SCAN", "program": "dft", "energy_above_hull_meV_per_atom": 8, "magnetic_order": "none"}, "notes_on_the_results": {"notes": ["The numbers that follow are only as calculated, and are too unsure to count as results. In r²SCAN the least direct gap is only 0.27 eV, which is too small for us to rely on the response to a field.", "Electronic permittivity ε∞, with the ions held: 16.60 in the plane of a and b and 16.49 along c, with a mean of 16.56. Well below the gap and above the vibrations, the mean gives a refractive index of 4.070, and the birefringence is 0.014, with the lower index for a field along c.", "Born charges in e, as means over directions: Ge1 0.00, Ge2 0.00.", "Static permittivity, with the ions free and the cell held: 16.6 in the plane of a and b and 16.5 along c, with a mean of 16.6.", "Optical vibrations at Γ, without the longitudinal shift, in cm⁻¹: 52 (×2), 56 (×2), 62 (×2), 135, 137, 223*, 238, 278, 283, 283* (×2), 286 (×2), 287 (×2), 296, 296 (×2). Those marked * are infrared-active. With the field that a long polar wave brings, the polar vibrations reach 283 cm⁻¹ at most, so the highest frequency is still the 296 of one that isn't polar.", "The remaining notes are on the crystal's structure and ground state.", "Another structure of this formula, a measured one (COD 9011999) in space group Fd-3m, lies 7 meV per atom below the crystal.", "In r²SCAN, a gap as narrow as this crystal's is often half the real one, or less."]}, "run_times": {"this_property": ["r²SCAN DFPT Γ-point phonons, permittivity and Born charges with their ground state (8 atoms, 243 k-points, 5,408-point k-mesh for the field's response in a reduced basis): 14 min on 16 vCPUs (AMD EPYC)."]}}